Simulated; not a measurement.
{"formula": "Sc3OsZn2", "space_group": "Cmmm", "property": "plasma frequency and Fermi velocity", "method": {"name": "r²SCAN", "program": "The DFT code and BoltzTraP2 26.3.1", "known_error": "In our tests on 28 metals, its plasma frequencies missed the measured ones by 13% in the median and were mostly too high, most of all in the magnets Fe and FeSn, at 1.7 and 2.6 times the measured."}, "notes": ["BoltzTraP2 interpolated the bands from 16530 irreducible k-points. The sums over the Fermi surface are at 300 K, without spin–orbit coupling. The plasma frequency is Drude's, unscreened. All electrons are taken to have one mean free path λ, which isn't calculated. Correlations that make electrons heavier are left out."], "structure": {"cell": {"a": 4.657, "b": 13.902, "c": 3.292}, "sites": [["Sc", "2a", 0, 0, 0], ["Sc", "4i", 0, 0.3428, 0], ["Os", "2c", 0.5, 0, 0.5], ["Zn", "4j", 0, 0.1668, 0.5]], "relaxed_in": "r²SCAN", "starting_structure": "a calculated one from the Alexandria database"}, "values": {"plasma_frequency_eV": 3.36, "rms_fermi_velocity_1e5_m_per_s": 4.37, "resistivity_times_mean_free_path_1e-16_ohm_m2": 20.6, "lowest_plasma_frequency_eV": 2.53, "highest_plasma_frequency_eV": 4.0, "resistivity_times_mean_free_path_along_best_axis_1e-16_ohm_m2": 16.1, "resistivity_times_mean_free_path_along_worst_axis_1e-16_ohm_m2": 31.9}, "ground_state": {"method": "r²SCAN", "program": "dft", "energy_above_hull_meV_per_atom": 0, "magnetic_order": "none"}, "notes_on_the_results": {"notes": ["The plasma frequency is 4.00 eV along c, 3.38 along a and 2.53 along b, with a root mean square of 3.36. On their own k-mesh, these sums have 0.40 states per eV and atom at the Fermi level.", "The resistivity times λ is 16.1 × 10⁻¹⁶ Ω m² along c, 19.3 along a and 31.9 along b, with a harmonic mean of 20.6."]}, "run_times": {"this_property": ["r²SCAN single point with band energies (6 atoms, 384 k-points, bands at 132 k-points): 16 s on 4 vCPUs (Intel Xeon).", "r²SCAN single point with band energies, 17 runs (6 atoms, 384 k-points): from 5 s (bands at 822 k-points) to 30 s (bands at 2,755 k-points) on 16 vCPUs, summing to 4.7 min.", "BoltzTraP2, band interpolation and Boltzmann transport, 4 runs (6 atoms, 4 bands): from 5 s (132 irreducible k-points) to 25 s (2,194 irreducible k-points) on 4 vCPUs (Intel Xeon), summing to 44 s.", "BoltzTraP2, band interpolation and Boltzmann transport, 2 runs (6 atoms, 4 bands): 2.2 min (6,099 irreducible k-points) and 16 min (16,530 irreducible k-points) on 32 vCPUs (AMD EPYC).", "Together these used 11 vCPU-hours."]}}